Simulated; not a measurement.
{"formula": "Ba2Pb", "space_group": "Pnma", "property": "electronic permittivity and Born charges", "method": {"name": "HSE06 perturbation theory, with the ions held, on the structure from r²SCAN", "program": "dft", "known_error": "In our tests of HSE06 on 19 crystals without moments, the electronic permittivity was typically 2% from the measured one, and at worst 35% too low."}, "notes": ["The structure's stability wasn't tested in HSE06.", "The remaining notes are on the crystal's structure and ground state.", "The ground state's two gaps alone don't show whether spin–orbit coupling has inverted the bands.", "Without spin–orbit coupling, the gap in r²SCAN of a compound of Pb, Bi or Po can be far wider than the real one, as it is in PbTe and Bi₂Te₃."], "caution": "Some of these results are doubtful; see the notes after them.", "values": {"electronic_permittivity": null, "refractive_index": null, "principal_refractive_indices": null, "birefringence": null, "reflectance_below_the_gap": null, "electronic_polarisability_Å3_per_formula_unit": null, "electronic_permittivity_tensor": null, "born_charges_e": null}, "structure": {"cell": {"a": 8.855, "b": 5.741, "c": 10.702}, "sites": [["Ba", "4c", 0.0184, 0.25, 0.1791], ["Ba", "4c", 0.1547, 0.25, 0.5806], ["Pb", "4c", 0.2491, 0.25, 0.8995]], "relaxed_in": "r²SCAN", "starting_structure": "a calculated one from the Materials Project"}, "ground_state": {"method": "r²SCAN", "program": "dft", "energy_above_hull_meV_per_atom": 0, "magnetic_order": "none"}, "notes_on_the_results": {"notes": ["The numbers that follow are only as calculated, and are too unsure to count as results. The response to a field didn't converge with the k-points of our usual mesh, and no finer one was run.", "Electronic permittivity ε∞, with the ions held: 15.19 along a, 13.77 along b and 14.31 along c, with a mean of 14.42. Well below the gap and above the vibrations, the mean gives a refractive index of 3.798, and the birefringence is 0.186.", "Born charges in e, as means over directions: Ba1 +2.39 (principal values +2.11, +2.23 and +2.84), Ba2 +1.55 (principal values +1.42, +1.43 and +1.81), Pb −3.94.", "Where the gap without exact exchange is narrow or closed, as it is here, HSE06's electronic permittivity can be far off.", "Spin–orbit coupling may invert the bands, and these values, which leave it out, could then be far off."]}, "run_times": {"this_property": ["HSE06 single point (12 atoms, 16 k-points): 27 s on 16 vCPUs (AMD EPYC).", "HSE06 DFPT permittivity and Born charges with their ground state (12 atoms, 16 k-points): 22 min on 32 vCPUs (AMD EPYC).", "Together these used 12 vCPU-hours."]}}